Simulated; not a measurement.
{"formula": "RbCr2F7", "space_group": "P2/m", "property": "effective masses", "method": {"name": "r²SCAN+U without spin–orbit coupling or phonons, as the bare bands' conductivity masses, averaged over each edge's carriers at 300 K", "program": "The DFT code and BoltzTraP2 26.3.1"}, "notes": ["A carrier's mass is the harmonic mean over directions.", "The distance to the next band is the least at one k-point, among the states within 0.1 eV of the edge.", "The moments are held in their order, which a real crystal may have lost at 300 K. Another order, even of nearly the same energy, can halve or double a heavy mass.", "Values are capped at 50 mₑ. A heavier mass is only rough, and the interpolation's noise can make it far too light.", "These masses can depend strongly on the U, and with the same U two codes differed by a quarter in one of our tests. Real carriers in such a crystal may hop as small polarons, which are left out.", "The remaining notes are on the crystal's structure and ground state.", "In our tests on five chlorides and bromides, the gap in r²SCAN with a U was up to 1.5 eV too narrow. We have tested no fluoride, whose gap may be several eV too narrow.", "r²SCAN+U can choose the wrong magnetic order, or give one to a crystal that really has none."], "caution": "Some of these results are doubtful; see the notes after them.", "values": {"electron_mass_mₑ": 1.8, "electron_masses_by_direction_mₑ": {"along b": 0.63, "along a": 14, "normal to the ab plane": "over 50"}, "electron_density_of_states_mass_mₑ": 4.8, "effective_density_of_conduction_states_at_300_K_per_cm3": 2.7e+20, "distance_to_the_next_conduction_band_of_its_spin_eV": 0.13, "hole_mass_mₑ": 49, "hole_masses_by_direction_mₑ": {"at 18° from c": 26, "along b": "over 50", "at 18° from the normal to the bc plane": "over 50"}, "hole_density_of_states_mass_mₑ": 34, "effective_density_of_valence_states_at_300_K_per_cm3": 4.9e+21, "distance_to_the_next_valence_band_of_its_spin_eV": 0.0}, "structure": {"cell": {"a": 6.175, "b": 3.839, "c": 6.674, "beta": 103.08}, "sites": [["Rb", "1a", 0, 0, 0], ["Cr", "2n", 0.3132, 0.5, 0.6101], ["F", "1f", 0, 0.5, 0.5], ["F", "2m", 0.3099, 0, 0.6023], ["F", "2n", 0.2648, 0.5, 0.8705], ["F", "2n", 0.3652, 0.5, 0.3278]], "relaxed_in": "r²SCAN+U (U = 1 eV on Cr)", "starting_structure": "a calculated one from the Alexandria database"}, "ground_state": {"method": "r²SCAN+U", "program": "dft", "energy_above_hull_meV_per_atom": 46, "magnetic_order": "antiferromagnetic"}, "notes_on_the_results": {"notes": ["Electrons: 0.63 mₑ along b, 13.8 along a and 150 normal to the ab plane, with a harmonic mean of 1.81. Their density-of-states mass, with all bands and valleys, is 4.84 mₑ. At the edge's own wavevector, the next band of its spin lies 0.26 eV higher. Among the states within 0.1 eV of the edge, that vertical distance falls to about 0.13 eV.", "Holes: 25.6 mₑ at 18° from c, 78 along b and 110 at 18° from the normal to the bc plane, with a harmonic mean of 49.4. Their density-of-states mass, with all bands and valleys, is 33.7 mₑ. At the edge's own wavevector, the next band of its spin lies 0.06 eV lower. Among the states within 0.1 eV of the edge, that vertical distance falls to zero.", "The magnetic cell is twice as large as the crystal's primitive cell. That folds the bands, so the next band can be the same one, brought from another wavevector."], "on_the_method": {"known_error": "We have no test on magnets or on bands as narrow as its holes', whose masses depend strongly on the functional and the U, and whose real carriers often hop as small polarons."}}, "run_times": {"this_property": ["r²SCAN+U single point with band energies, 5 runs (20 atoms, 135 k-points, spin-polarised): from 20 s (bands at 55 k-points) to 77 s (bands at 320 k-points) on 16 vCPUs, summing to 3.8 min.", "BoltzTraP2, band interpolation and Boltzmann transport (20 atoms, 16 bands, 548 irreducible k-points): 7 s on 4 vCPUs (AMD EPYC).", "Together these used 61 vCPU-minutes."]}}